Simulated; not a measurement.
{"series": "Wet etching by HF, with 3 further water molecules: SiF₃ bound to a bridging C", "what_changes": "the group that leaves", "about": "These values are gathered from the members' own records, and the series may have further members that aren't given here. A pair of members is compared in the methods that have both. The methods disagree on it if two put it in opposite orders, each by more than any stated margin, and it's otherwise too close to tell if one is within that margin. Signs are counted likewise. A percentage is null where the mean size is within the margin. Agreement between methods doesn't show that they're right.", "quantities": [{"quantity": "the free-energy barrier at 25 °C, in kJ/mol, as the largest rise from the separate reactants, their complex or an intermediate", "methods_and_checks": ["Each cluster is a free molecule, whose name gives the bond that breaks after a dash, or as atoms 1 and 2 of its SMILES, and one step's rate isn't a film's etch rate. The functionals' values are def2-TZVPD single points by PySCF 2.15.1, in SMD water unless another continuum is named, on B3LYP-D4's structures, which a learned potential proposed, and with B3LYP-D4's vibrations. Any CCSD(T) is Psi4 1.11's DLPNO, with MP2's correction to the basis limit and ωB97M-V's solvation. The separate reactants are the cluster alone, and the etchant with its waters, each at 1 mol/L but for water, which is pure. Every method's barrier is along the path whose top is the lowest found by ωB97M-V, though it may start from a minimum beside that path, and every method's highest free energy is on that same path, which needn't be the lowest by the other methods. These calculations missed their check against measurements. ωB97M-V's barriers are 13 kJ/mol (17%) off on average for molecules in water, and order 49 of 53 clearly different pairs rightly, but its differences are about as far off as the measured ones are large. Against films' etch rates it's 27 kJ/mol (30%) off for Si, Ge and their compounds, and 44 (54%) too low for metals' oxides. It orders only 24 of 35 clear pairs of films rightly, and wrongly makes nitride faster than silica in dilute HF, and Ge slower than Si in H₂O₂."], "members": [{"member": "SiF₃–CH₃", "note": "Associative.", "ωB97M-V": 141.5, "PBE0-D3(BJ)": 139.0, "r²SCAN-D4": 124.7, "LC-ωPBE-D3(BJ)": 141.8, "CCSD(T)": 150.3, "ωB97M-V in C-PCM": 149.0}, {"member": "SiF₃–CH₂CH₂SiH₃", "note": "Associative.", "ωB97M-V": 136.6, "PBE0-D3(BJ)": 133.9, "r²SCAN-D4": 118.7, "LC-ωPBE-D3(BJ)": 136.4, "CCSD(T)": 146.2, "ωB97M-V in C-PCM": 145.1}, {"member": "SiF₃–CH₂SiH₃", "note": "Associative.", "ωB97M-V": 141.4, "PBE0-D3(BJ)": 139.4, "r²SCAN-D4": 126.0, "LC-ωPBE-D3(BJ)": 141.4, "CCSD(T)": 152.5, "ωB97M-V in C-PCM": 147.7}, {"member": "SiF₃–CH₂Si(OH)₃", "note": "Associative.", "ωB97M-V": 134.4, "PBE0-D3(BJ)": 131.5, "r²SCAN-D4": 118.0, "LC-ωPBE-D3(BJ)": 135.3, "ωB97M-V in C-PCM": 143.3}, {"member": "SiF₃–CH(SiH₃)₂", "note": "Associative.", "ωB97M-V": 148.4, "PBE0-D3(BJ)": 148.3, "r²SCAN-D4": 135.8, "LC-ωPBE-D3(BJ)": 148.8, "CCSD(T)": 161.9, "ωB97M-V in C-PCM": 155.8}, {"member": "SiF₃–C(SiH₃)₃", "note": "Associative.", "ωB97M-V": 130.1, "PBE0-D3(BJ)": 133.4, "r²SCAN-D4": 119.3, "LC-ωPBE-D3(BJ)": 142.9, "ωB97M-V in C-PCM": 143.7}], "agreement": {"margin": 4.0, "all methods": {"on_each_member's_sign": {"agree": 6, "disagree": 0}, "on_each_pair's_order": {"agree": 7, "disagree": 2, "too_close_to_tell": 6}}, "PBE0-D3(BJ) against ωB97M-V": {"on_each_member's_sign": {"agree": 6, "disagree": 0}, "on_each_pair's_order": {"agree": 11, "disagree": 0, "too_close_to_tell": 4}, "mean_difference": -1.15, "mean_absolute_difference_as_percent_of_the_mean_size": 1.6, "mean_absolute_difference_in_changes_between_members_as_percent_of_their_mean_size": 33.4}, "r²SCAN-D4 against ωB97M-V": {"on_each_member's_sign": {"agree": 6, "disagree": 0}, "on_each_pair's_order": {"agree": 11, "disagree": 0, "too_close_to_tell": 4}, "mean_difference": -15.0, "mean_absolute_difference_as_percent_of_the_mean_size": 10.8, "mean_absolute_difference_in_changes_between_members_as_percent_of_their_mean_size": 41.8}, "LC-ωPBE-D3(BJ) against ωB97M-V": {"on_each_member's_sign": {"agree": 6, "disagree": 0}, "on_each_pair's_order": {"agree": 9, "disagree": 2, "too_close_to_tell": 4}, "mean_difference": 2.37, "mean_absolute_difference_as_percent_of_the_mean_size": 1.8, "mean_absolute_difference_in_changes_between_members_as_percent_of_their_mean_size": 57.7}, "ωB97M-V in C-PCM against ωB97M-V": {"on_each_member's_sign": {"agree": 6, "disagree": 0}, "on_each_pair's_order": {"agree": 8, "disagree": 0, "too_close_to_tell": 7}, "mean_difference": 8.7, "mean_absolute_difference_as_percent_of_the_mean_size": 6.3, "mean_absolute_difference_in_changes_between_members_as_percent_of_their_mean_size": 35.7}, "CCSD(T) against ωB97M-V": {"on_each_member's_sign": {"agree": 4, "disagree": 0}, "on_each_pair's_order": {"agree": 5, "disagree": 0, "too_close_to_tell": 1}, "mean_difference": 10.8, "mean_absolute_difference_as_percent_of_the_mean_size": 7.6, "mean_absolute_difference_in_changes_between_members_as_percent_of_their_mean_size": 43.9}}}, {"quantity": "the path's highest free energy above the separate reactants at 25 °C, in kJ/mol", "methods_and_checks": ["Each cluster is a free molecule, whose name gives the bond that breaks after a dash, or as atoms 1 and 2 of its SMILES, and one step's rate isn't a film's etch rate. The functionals' values are def2-TZVPD single points by PySCF 2.15.1, in SMD water unless another continuum is named, on B3LYP-D4's structures, which a learned potential proposed, and with B3LYP-D4's vibrations. Any CCSD(T) is Psi4 1.11's DLPNO, with MP2's correction to the basis limit and ωB97M-V's solvation. The separate reactants are the cluster alone, and the etchant with its waters, each at 1 mol/L but for water, which is pure. Every method's barrier is along the path whose top is the lowest found by ωB97M-V, though it may start from a minimum beside that path, and every method's highest free energy is on that same path, which needn't be the lowest by the other methods. These calculations missed their check against measurements. ωB97M-V's barriers are 13 kJ/mol (17%) off on average for molecules in water, and order 49 of 53 clearly different pairs rightly, but its differences are about as far off as the measured ones are large. Against films' etch rates it's 27 kJ/mol (30%) off for Si, Ge and their compounds, and 44 (54%) too low for metals' oxides. It orders only 24 of 35 clear pairs of films rightly, and wrongly makes nitride faster than silica in dilute HF, and Ge slower than Si in H₂O₂."], "members": [{"member": "SiF₃–CH₃", "ωB97M-V": 141.5, "PBE0-D3(BJ)": 139.0, "r²SCAN-D4": 124.7, "LC-ωPBE-D3(BJ)": 141.8, "CCSD(T)": 150.3, "ωB97M-V in C-PCM": 149.0}, {"member": "SiF₃–CH₂CH₂SiH₃", "ωB97M-V": 136.6, "PBE0-D3(BJ)": 133.9, "r²SCAN-D4": 118.7, "LC-ωPBE-D3(BJ)": 136.4, "CCSD(T)": 146.2, "ωB97M-V in C-PCM": 145.1}, {"member": "SiF₃–CH₂SiH₃", "ωB97M-V": 141.4, "PBE0-D3(BJ)": 139.4, "r²SCAN-D4": 126.0, "LC-ωPBE-D3(BJ)": 141.4, "CCSD(T)": 152.5, "ωB97M-V in C-PCM": 147.7}, {"member": "SiF₃–CH₂Si(OH)₃", "ωB97M-V": 134.4, "PBE0-D3(BJ)": 131.5, "r²SCAN-D4": 118.0, "LC-ωPBE-D3(BJ)": 135.3, "ωB97M-V in C-PCM": 143.3}, {"member": "SiF₃–CH(SiH₃)₂", "ωB97M-V": 148.4, "PBE0-D3(BJ)": 148.3, "r²SCAN-D4": 135.8, "LC-ωPBE-D3(BJ)": 148.8, "CCSD(T)": 161.9, "ωB97M-V in C-PCM": 155.8}, {"member": "SiF₃–C(SiH₃)₃", "ωB97M-V": 130.1, "PBE0-D3(BJ)": 133.4, "r²SCAN-D4": 119.3, "LC-ωPBE-D3(BJ)": 142.9, "ωB97M-V in C-PCM": 143.7}], "agreement": {"margin": 4.0, "all methods": {"on_each_member's_sign": {"agree": 6, "disagree": 0}, "on_each_pair's_order": {"agree": 7, "disagree": 2, "too_close_to_tell": 6}}, "PBE0-D3(BJ) against ωB97M-V": {"on_each_member's_sign": {"agree": 6, "disagree": 0}, "on_each_pair's_order": {"agree": 11, "disagree": 0, "too_close_to_tell": 4}, "mean_difference": -1.15, "mean_absolute_difference_as_percent_of_the_mean_size": 1.6, "mean_absolute_difference_in_changes_between_members_as_percent_of_their_mean_size": 33.4}, "r²SCAN-D4 against ωB97M-V": {"on_each_member's_sign": {"agree": 6, "disagree": 0}, "on_each_pair's_order": {"agree": 11, "disagree": 0, "too_close_to_tell": 4}, "mean_difference": -15.0, "mean_absolute_difference_as_percent_of_the_mean_size": 10.8, "mean_absolute_difference_in_changes_between_members_as_percent_of_their_mean_size": 41.8}, "LC-ωPBE-D3(BJ) against ωB97M-V": {"on_each_member's_sign": {"agree": 6, "disagree": 0}, "on_each_pair's_order": {"agree": 9, "disagree": 2, "too_close_to_tell": 4}, "mean_difference": 2.37, "mean_absolute_difference_as_percent_of_the_mean_size": 1.8, "mean_absolute_difference_in_changes_between_members_as_percent_of_their_mean_size": 57.7}, "ωB97M-V in C-PCM against ωB97M-V": {"on_each_member's_sign": {"agree": 6, "disagree": 0}, "on_each_pair's_order": {"agree": 8, "disagree": 0, "too_close_to_tell": 7}, "mean_difference": 8.7, "mean_absolute_difference_as_percent_of_the_mean_size": 6.3, "mean_absolute_difference_in_changes_between_members_as_percent_of_their_mean_size": 35.7}, "CCSD(T) against ωB97M-V": {"on_each_member's_sign": {"agree": 4, "disagree": 0}, "on_each_pair's_order": {"agree": 5, "disagree": 0, "too_close_to_tell": 1}, "mean_difference": 10.8, "mean_absolute_difference_as_percent_of_the_mean_size": 7.6, "mean_absolute_difference_in_changes_between_members_as_percent_of_their_mean_size": 43.9}}}, {"quantity": "the free energy of the whole reaction with the neutral reagent, between separate molecules with no explicit water at 25 °C, in kJ/mol", "methods_and_checks": ["Each cluster is a free molecule, whose name gives the bond that breaks after a dash, or as atoms 1 and 2 of its SMILES, and one step's rate isn't a film's etch rate. The functionals' values are def2-TZVPD single points by PySCF 2.15.1, in SMD water unless another continuum is named, on B3LYP-D4's structures, which a learned potential proposed, and with B3LYP-D4's vibrations. Any CCSD(T) is Psi4 1.11's DLPNO, with MP2's correction to the basis limit and ωB97M-V's solvation. The separate reactants are the cluster alone, and the etchant with its waters, each at 1 mol/L but for water, which is pure.", "Against eight measured equilibria, ωB97M-V's net reactions are 28 kJ/mol (109%) too favourable for the four in which HF replaces a borate's OH, and 6 (47%) off on average for the rest.", "Against the NBS tables (Wagman et al., J. Phys. Chem. Ref. Data 11, Suppl. 2, 1982), ωB97M-V in SMD hydrates a lone HF 14 kJ/mol (43%) too weakly, and a water 4 kJ/mol (16%) too strongly, which by itself makes the side with HF too high."], "members": [{"member": "SiF₃–CH₃", "ωB97M-V": -93.1, "PBE0-D3(BJ)": -87.0, "r²SCAN-D4": -101.4, "LC-ωPBE-D3(BJ)": -85.7, "CCSD(T)": -99.3, "ωB97M-V in C-PCM": -100.1}, {"member": "SiF₃–CH₂CH₂SiH₃", "ωB97M-V": -104.4, "PBE0-D3(BJ)": -98.1, "r²SCAN-D4": -112.9, "LC-ωPBE-D3(BJ)": -96.1, "CCSD(T)": -110.4, "ωB97M-V in C-PCM": -109.4}, {"member": "SiF₃–CH₂SiH₃", "ωB97M-V": -93.4, "PBE0-D3(BJ)": -87.0, "r²SCAN-D4": -101.4, "LC-ωPBE-D3(BJ)": -84.6, "CCSD(T)": -98.6, "ωB97M-V in C-PCM": -98.2}, {"member": "SiF₃–CH₂Si(OH)₃", "ωB97M-V": -95.5, "PBE0-D3(BJ)": -89.4, "r²SCAN-D4": -102.6, "LC-ωPBE-D3(BJ)": -86.9, "CCSD(T)": -101.4, "ωB97M-V in C-PCM": -99.5}, {"member": "SiF₃–CH(SiH₃)₂", "ωB97M-V": -94.7, "PBE0-D3(BJ)": -88.4, "r²SCAN-D4": -102.7, "LC-ωPBE-D3(BJ)": -84.6, "CCSD(T)": -99.7, "ωB97M-V in C-PCM": -97.0}, {"member": "SiF₃–C(SiH₃)₃", "ωB97M-V": -94.0, "PBE0-D3(BJ)": -88.4, "r²SCAN-D4": -102.6, "LC-ωPBE-D3(BJ)": -82.6, "CCSD(T)": -100.3, "ωB97M-V in C-PCM": -95.2}], "agreement": {"margin": 4.0, "all methods": {"on_each_member's_sign": {"agree": 6, "disagree": 0}, "on_each_pair's_order": {"agree": 5, "disagree": 0, "too_close_to_tell": 10}}, "PBE0-D3(BJ) against ωB97M-V": {"on_each_member's_sign": {"agree": 6, "disagree": 0}, "on_each_pair's_order": {"agree": 5, "disagree": 0, "too_close_to_tell": 10}, "mean_difference": 6.13, "mean_absolute_difference_as_percent_of_the_mean_size": 6.4, "mean_absolute_difference_in_changes_between_members_as_percent_of_their_mean_size": 7.6}, "r²SCAN-D4 against ωB97M-V": {"on_each_member's_sign": {"agree": 6, "disagree": 0}, "on_each_pair's_order": {"agree": 5, "disagree": 0, "too_close_to_tell": 10}, "mean_difference": -8.08, "mean_absolute_difference_as_percent_of_the_mean_size": 8.4, "mean_absolute_difference_in_changes_between_members_as_percent_of_their_mean_size": 14.6}, "LC-ωPBE-D3(BJ) against ωB97M-V": {"on_each_member's_sign": {"agree": 6, "disagree": 0}, "on_each_pair's_order": {"agree": 5, "disagree": 0, "too_close_to_tell": 10}, "mean_difference": 9.1, "mean_absolute_difference_as_percent_of_the_mean_size": 9.5, "mean_absolute_difference_in_changes_between_members_as_percent_of_their_mean_size": 40.3}, "CCSD(T) against ωB97M-V": {"on_each_member's_sign": {"agree": 6, "disagree": 0}, "on_each_pair's_order": {"agree": 5, "disagree": 0, "too_close_to_tell": 10}, "mean_difference": -5.77, "mean_absolute_difference_as_percent_of_the_mean_size": 6.0, "mean_absolute_difference_in_changes_between_members_as_percent_of_their_mean_size": 15.1}, "ωB97M-V in C-PCM against ωB97M-V": {"on_each_member's_sign": {"agree": 6, "disagree": 0}, "on_each_pair's_order": {"agree": 5, "disagree": 0, "too_close_to_tell": 10}, "mean_difference": -4.05, "mean_absolute_difference_as_percent_of_the_mean_size": 4.2, "mean_absolute_difference_in_changes_between_members_as_percent_of_their_mean_size": 59.7}}}]}